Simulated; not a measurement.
{"formula": "NiRu3As4", "space_group": "Pm", "property": "optical response and colour of a metal", "method": {"name": "r²SCAN", "program": "dft", "known_error": "In our tests on 21 metals, its reflectance near 633 nm missed the measured one by 4 percentage points in the median, but by 19 to 28 in copper, TiN and AuAl₂, and in an earlier test by 38 in VN."}, "notes": ["The spectrum is that of independent particles, without local fields or spin–orbit coupling. The free electrons' damping isn't calculated, but taken as 0.1 eV. The transitions between bands are smeared by 0.1 eV, and their lifetimes, which would smooth peaks and dips, are left out.", "A reflectance is a flat surface's at normal incidence, and the colour is that of its mirror reflection in daylight. They and ε are means over polarisations. The film is free-standing and has that mean ε, and the sunlight is AM1.5G. The sphere is far smaller than the wavelength, and a value for a range is a mean over photon energy.", "The lowest plasmon is taken as the first energy at which ε₁ rises through zero with an ε₂ under 2, or under 5 if that zero is sharp. The strongest peak of energy loss can lie far higher. Over 8 eV ε₁ often grazes zero, so the plasmon can be many eV wide, and another zero could have counted. Its energy hasn't been tested against measurement."], "values": {"unscreened_plasma_energy_of_free_electrons_eV": 2.8, "least_unscreened_plasma_energy_over_polarisations_eV": 2.09, "polarisation_of_plasmon_and_onset": "in the direction in which the crystal conducts best", "lowest_plasmon_eV": 22.07, "interband_onset_eV": null, "reflectance_percent": {"450 nm": 48, "550 nm": 48, "633 nm": 49, "650 nm": 49}, "permittivity_at_633_nm": {"ε1": 9.6, "ε2": 20}, "interband_ε2": {"0.5 eV": 27, "0.75 eV": 30, "1 eV": 30, "1.25 eV": 25, "1.5 eV": 21, "2 eV": 20, "3 eV": 16, "5 eV": 15}, "colour_CIELAB": {"L*": 75, "a*": 0, "b*": 1, "C*": 1}, "sunlight_absorbed_by_an_opaque_piece_percent": 49, "daylight_through_a_10_nm_film_percent": 23, "width_of_hyperbolic_range_eV": 0.0, "absorption_of_a_small_sphere_in_water_um2_per_um3": {"400 to 700 nm": 11, "700 to 1350 nm": 4.4}, "mean_interband_ε2_from_800_to_2500_nm": 27}, "structure": {"cell": {"a": 5.483, "b": 3.587, "c": 6.111, "beta": 89.74}, "sites": [["Ni", "1a", 0, 0, 0], ["Ru", "1a", 0.5014, 0, 0.0913], ["Ru", "1b", 0.4939, 0.5, 0.4913], ["Ru", "1b", 0.9958, 0.5, 0.5947], ["As", "1a", 0.3004, 0, 0.7151], ["As", "1a", 0.7935, 0, 0.3858], ["As", "1b", 0.1919, 0.5, 0.2072], ["As", "1b", 0.691, 0.5, 0.8787]], "relaxed_in": "r²SCAN", "starting_structure": "a guess, made by putting other elements into another crystal's structure, and relaxing or resizing it with learned potentials"}, "ground_state": {"method": "r²SCAN", "program": "dft", "energy_above_hull_meV_per_atom": 24, "magnetic_order": "none"}, "notes_on_the_results": {"notes": ["The free electrons' plasma energy is 2.80 eV (3.6 along b, 2.5 at 12° from c and 2.1 at 11° from a). The plasmon is given for light polarised in the direction in which the crystal conducts best. That polarisation's ε₁ first rises through zero at 0.54 eV, but with an ε₂ of 32 that is too damped to count as a plasmon. The lowest zero that is sharp, or has little loss, is the plasmon at 22.07 eV.", "Up to 8 eV, the mean ε₂ of the transitions between bands has a local peak of 31 at 0.9 eV. For light polarised in the direction in which the crystal conducts best, the ε₂ of the transitions between bands is already over 1 at 0.3 eV, the lowest energy that is looked at, so no onset is given. A clear window, in which it stays under 1 just above the plasmon, is looked for only where the plasmon lies under 5 eV.", "At 633 nm, depending on the polarisation, the reflectance runs from 48 to 50%, a contrast of 2 points.", "The absorption of a small sphere of it in water has no strong, clear peak between 0.5 and 5 eV, but rises to 32 μm² per μm³ by 5 eV. The sphere's plasmon needs ε₁ near −3.5 and a small ε₂.", "From 5.02 eV to 5.41 eV, ε₁ is negative for one polarisation and positive for another, and that is the widest of several such stretches. But to count as hyperbolic it has to be larger in size than ε₂ in both, and no such range is 0.05 eV wide. Within that stretch it comes nearest at 5.20 eV, where ε is −1.8 + 16i along b and 1.6 + 15i at 6° from c."]}, "run_times": {"this_property": ["r²SCAN single point with independent-particle optics (8 atoms, 480 k-points, 240-point k-mesh for the optics, 122 bands, k·p interpolation between the k-points): 2.5 min on 4 vCPUs (AMD EPYC)."]}}